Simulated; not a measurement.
{"film": "CuAl", "face": "η₂-CuAl(001)", "precursor": "Cu(P(CH3)3)(acac)", "co_reactants": ["AlH(CH3)2"], "abbreviations": {"Hacac": "acetylacetone (enol), C5H8O2", "acac": "acetylacetonate, C5H7O2"}, "about": "A calculated cycle of thermal atomic layer deposition (ALD), in growth on one face of the film itself, so it says nothing of nucleation on another material. Its values are calculated, and use a measurement only where they say so. The precursor and the process may never have been tried, and volatility wasn't calculated. * marks an adsorbed species, (g) a gas and (s) a solid. Formulas show which atoms are joined, and no multiple bonds.", "caveat": "In rev-vdW-DF2's tests of this slab with Cl, CO and an adatom, a finer k-mesh than the energies' moved an energy of adsorption by up to 0.02 eV (1.6%), a wider cell (where the site was the same) by 0.01 eV (1.1%), and more held layers by 0.05 eV (3.6%), where the percentages are of those energies' mean size. The film is taken to be this form of the crystal, though it may grow in another, or be amorphous.", "series": ["Thermal ALD on η₂-CuAl(001) with AlH(CH3)2, in which the metal's precursor changes", "Thermal ALD on η₂-CuAl(001) from Cu(P(CH3)3)(acac), in which the co-reactant changes", "Thermal ALD from Cu(P(CH3)3)(acac) and AlH(CH3)2, in which the film or its face changes"], "conditions": "Cu(P(CH3)3)(acac) at 10 Pa for 2 s, then AlH(CH3)2 at 100 Pa for 10 s, each followed by 5 s in vacuum. Single AlH(CH3)2 units are in equilibrium with larger molecules, which are taken to land as such units with no barrier.", "method": {"slab": "The slab was cut from the crystal at rev-vdW-DF2's lattice (a = 12.064, b = 4.085, c = 6.914 Å), and is 11.3 Å thick, with its lowest 70% of atoms held and Al and Cu outermost. That cell is monoclinic, with β = 124.9°. In rev-vdW-DF2 it had the lowest surface energy of 43 endings of 6 low-index faces that aren't polar, each in its smallest cell, at chemical potentials midway between those of the film's equilibria with its two neighbouring solids.", "dft": "Plane-wave PAW DFT in our DFT code. Each adsorbed fragment and each step was calculated alone on a slab about 11 to 14 Å wide. Learned potentials proposed poses and paths, and rev-vdW-DF2 gave the structures and the adsorbates' harmonic vibrations. r²SCAN+rVV10, optB88-vdW and RPBE are single points on those. optB88-vdW is close kin to rev-vdW-DF2, so their agreement shows little. RPBE has no dispersion, and can leave a molecule unbound on those structures, which acts as a false barrier to its landing, so its kinetics means little for bulky precursors.", "network": "The steps were listed by rule: the loss of each ligand, the scissions of small fragments, chosen transfers of H and of ligands, and the ways to volatile products. A step outside that list may be faster. A metal complex or silane that any of our cycles doses is taken only in the pose in which it lands, even where a step makes it on the face. Some have a form that is lower by 0.2 to about 2 eV, so such a step can be far too slow. A larger ligand breaks down only by the one or two routes that a rough search with the learned potential PET-MAD found easiest, and takes H in one order. That choice matters: for one Ru precursor, adding other cycles' carbon fragments cut the growth 7 to 600 times, and the precursor's own deposition thousands of times. The co-reactant by itself runs on all this cycle's steps, which depend on the precursor's ligands, so its own deposit, and whether growth counts as self-limited, can differ greatly between cycles on one face.", "rates": "Harmonic transition-state theory, on the adsorbates' own modes less a saddle's lowest, with those under 50 cm⁻¹ raised to that, and ideal gases with their full entropy. There's no tunnelling, and equivalent paths count once. Diffusion and a molecule's landing in its adsorbed state are assumed to have no barrier. An atom joins or leaves a solid, with no barrier, as a bare adatom. On a flat face a lone one usually lies well above the solid, so the last ligand may leave more easily at a real step or island. A metal atom can also do so with one of the face's O, as at a kink, and in a further run with one halogen. Either can give etching, which may or may not be real. Where DFT's layers of a compound film's own elements, or of Al or Zn, gather into islands, atoms also pass straight between those and the solids, which can speed etching as well as growth, though a step's values are a lone adatom's. Other atoms first have to leave theirs.", "simulation": "Our own mean-field rate equations, with 15 sites a nm² and nothing fitted to measurements, ran from the clean face for up to 100 cycles. Residues can go on building up for thousands, so even a growth that isn't marked as still changing may later fall, or stop. By-products never return, one with a metal, Si or B but no C or H leaves no faster than its vapour pressure in that functional allows (where it isn't also a reactant, and the calculated solids and 100 Pa of O2 can make it up; RPBE's is often many powers of ten above the others', and can give false etching), and the face keeps its structure. In a cycle, residues stay on top and block the face, and a solid that their chemical potentials favour is only noted. The precursor was also run by itself, on the steps that all its cycles on this face share, and once more with its metal's carbides, nitrides, oxides and phosphides free to grow and one atomic layer of the film within reach. Any carbon of its own can also become graphite, with no barrier, in a third such run, and in no other. In those three its own O, and its N except on a nitride, are crowded as its other fragments are. No other solid has a surface of its own, so the model can miss the growth of an oxide that ends a real window. The cycles ended sooner only where they repeated exactly, or were very slow to integrate. Any others are marked as still changing if their deposit varied by over 5% plus 0.005 atoms a nm² in the last 30, unless they swing. A swing's mean can depend on the time steps. The metal and each calculated compound of the film's two elements can grow, with no barrier to nucleation or to mixing, though a bare metal atom reaches a compound only through its pure solid, and one atomic layer of the earlier film can react in each cycle, or in the whole of a reactant's run by itself. Many windows rest on that depth. Bare foreign adatoms that are under 1e-20 a site name no solid, unless the face also holds islands of them, or bare carbon chains.", "crowding": "A fragment's binding weakens as in DFT's layers of it, or of one with the same two or more atoms other than H, and steeply beyond the densest, which a small cell can make too sharp for a large ligand. Any other, and NH3, is raised by the layer's spreading pressure times its van der Waals footprint, and if it's volatile by at most its binding. Any attraction in DFT's layers is left out, unless single atoms gather into islands. A gas with a calculated vapour pressure counts as volatile above 1e-4 Pa, a sharp switch that can itself start or stop the growth. Only this cycle's own layers lend their curves, so another cycle on this face may crowd the same fragment differently. A molecule that may lie on top of the layer takes almost no room, so one that evaporates slowly can pile up past a layer. A metal complex's saddle is raised as its reactants are, and any other by the mean of its two sides. There are no hydrogen bonds between unlike species, so NH3 and H2O are hindered too much. In 5678 of our rev-vdW-DF2 calculations of a fragment or a saddle in a layer of another, made after this rule was chosen, the mean rise was 0.52 eV, and 0.80 eV by this rule, whose mean error was 0.50 eV (77% of the rises' mean size). 40% of those layers were of O, CO, Cl or F, and 75% on pure metals. A full layer can jam, since a step's products need their whole size in it, which can give a false lack of growth. Growth can be very sensitive to those sizes: making one residue 7% smaller cut one cycle's a hundredfold, and giving fragments that differ only in H their own sizes, in place of one, moved some onsets by over 200 K, in several functionals alike. The model also assumes that H crowds only H, that bare metal atoms crowd only each other, that a co-reactant's own O, N, halogen, Si, B, Al or Zn species crowd only each other (but for O beside a halide or oxide precursor), and that all the rest crowd each other. In DFT's layers those groups do crowd each other. The assumption stands in for a real layer's defects and for reactions on top of it, so the groups' amounts can add up to more than a real face holds. One further run has a single group. Where a layer was calculated in two cells, and its lone fragment binds more strongly in the wider one than in the narrower, that gain is left out, as is any smaller repulsion."}, "checks_against_measurements": ["This model missed our pass mark against published processes (70% of each outcome right, and temperatures within 50 K, better than guessing their median and 75% in order). So did an earlier version, whose cases guided its changes. It ran at its own doses, on flat faces, and is fitted to no case, but wasn't built blind to any. Growth counted, self-limited or not, at any temperature that the paper tried, unless one foreign solid stayed favoured. The figures are rev-vdW-DF2's. Its new cases are too few for a pass. Of 6 processes that grew the metal, it grew it in 3, but all of those are just old cases with one more dose. In 6 that grew an oxide or a nitride, it grew no metal, but nothing else either. For 7 precursors, its temperatures of decomposition were a mean 219 K from the published ones (42% of the absolute temperature; +162 K with its sign), or 120 K (23%; +40 K) if their carbon can become graphite, against 85 K for guessing their median. Many of the published ones are only upper bounds, and one is disputed. On the old cases, which are no test of the changes, it grew the metal in 19 of the 24 that did (RPBE in 4, and rev-vdW-DF2 in 2 if every adsorbate crowds every other), and wrongly in 3 of the 11 that didn't. It was off by 78 K (16%; +58 K) in 18 lowest reported temperatures of growth, against 47 K for guessing, and by 267 K (50%; +255 K) in 8 of decomposition, or 126 K (24%; +37 K) with graphite, against 86 K. Temperatures outside 50 to 650 °C count as those ends, and without graphite 9 of the 15 precursors didn't decompose below 650 °C. Most of the processes that grew the metal burn the ligands of Ru, Rh or Ir, and none confirms the model's growth from a chloride, or of a silicide or an aluminide.", "The model also missed our pass mark on published processes for Co, Cu, Ni, Pt, W and four nitrides, with no silicide or aluminide among them. They were listed beforehand, but the model was then changed after runs on closely related cycles, and a few weren't calculated. In rev-vdW-DF2 it grew the metal in 13 of 15 that did (7 if every adsorbate crowds every other, and 4 in RPBE), though two of those were only a Cu precursor's own decomposition. The count stayed at 13 until more of nitrogen's steps were added, which made it 14, but that came after these results had been seen, so the gain is no test. It grew the metal in just 2 of 12 more that had been set aside as poorer tests. It grew a conducting nitride in 2 of 10 that did, and only from 450 °C. Of 28 that gave an oxide, another nitride or nothing, it wrongly grew the conductor in 11 (4 with that crowding), and nothing in 14. With O₂ or O₃ as the only co-reactant, all 12 processes of Co, Cu, Ni and W really gave oxides, but it gave the metal in 7. It was off by a mean 122 K (23% of the absolute temperature; +89 K with its sign) in 11 lowest reported temperatures of growth, most of all on the nitrides, against 79 K for guessing their median. In 11 temperatures of decomposition, many only bounds and none on Cu or Ni, it was off by 264 K (51%; +264 K), or 135 K (26%; +84 K) with graphite, against 66 K. Those figures count as 650 °C the 2 that didn't grow below that, and the 7 that didn't decompose (1 with graphite).", "Against the tabulated enthalpies of 26 whole reactions of 12 precursors (halides, carbonyls and RuO₄), for each molecule of precursor, the mean absolute error was 1.57 eV (47% of the mean size) in rev-vdW-DF2, 1.59 (47%) in r²SCAN+rVV10, 1.94 (57%) in optB88-vdW and 1.76 (52%) in RPBE. Every one was too far uphill in every method, so the methods' spread doesn't show this error. VASP repeated three of them in all but RPBE, and was a further 0.05 to 0.36 eV uphill (2% to 13% of the error). In rev-vdW-DF2, 93 differences between them of over 0.3 eV (5.1 on average) were 15% off, and 95% had the right sign. So rev-vdW-DF2 missed our pass mark (0.5 eV and 15%). For 3 that burn two precursors' ligands, the mean absolute error was 5.53 eV (8.9% of the mean size) in rev-vdW-DF2, 4.46 (7.1%) in r²SCAN+rVV10, 5.67 (9.1%) in optB88-vdW and 4.88 (7.8%) in RPBE. So rev-vdW-DF2 missed our pass mark (the same).", "Against 15 barriers of small molecules on Ru, Rh, Ir and NiAl, derived from measurements (three are those of functionals that match molecular beams, one of them RPBE), the mean absolute error was 0.41 eV (46% of the mean size) in rev-vdW-DF2, 0.50 (55%) in r²SCAN+rVV10, 0.35 (39%) in optB88-vdW and 0.16 (18%) in RPBE. On average rev-vdW-DF2 put the 7 from the gas 0.56 eV (77%) too low, the 5 splittings on the surface 0.29 eV (31%) too low and the 3 recombinations 0.28 eV (22%) too high. In rev-vdW-DF2, 29 differences between them of over 0.2 eV (0.87 on average) were 58% off, and 86% had the right sign. So rev-vdW-DF2 missed our pass mark (0.2 eV and 25%, with differences under 50% off and 85% right in sign). RPBE met it. Trends between faces are barely tested. No measured case had a halogen, a precursor or a large ligand, or was on Mo or a silicide.", "Against 9 binding energies of H, O and small molecules on Ru, Rh and Ir, derived from measurements, the mean absolute error was 0.33 eV (29% of the mean size) in rev-vdW-DF2, 0.49 (43%) in r²SCAN+rVV10, 0.33 (29%) in optB88-vdW and 0.29 (25%) in RPBE. In rev-vdW-DF2, all of them were too strong. RPBE's error is mostly that of NH₃ and two alkanes, which it binds too weakly or not at all. In rev-vdW-DF2, 7 differences between them of over 0.2 eV (0.61 on average) were 25% off, and 100% had the right sign. So rev-vdW-DF2 missed our pass mark (0.2 eV and 25%, with differences under 50% off and 85% right in sign). Trends between faces are barely tested. No measured case had a halogen, a precursor or a large ligand, or was on Mo or a compound."], "this_network": {"fragments": 88, "steps": {"with a saddle": 118, "with no saddle on their lowest proposed path": 2, "with an estimated top": 2}, "layers": 16}, "how_steps_are_given": "Each functional's list is the reaction energy and the barrier (electronic, in eV), and log10 of the rate constant per second at 200, 300 and 400 °C. All are for the bare face, and count from reactants that lie apart, so crowding changes them. A rate is the constant times each reactant's coverage, and a landing's is for one site at its dose's pressure. The bonds and the prefactor are rev-vdW-DF2's, and the prefactor goes with the electronic barrier at 300 °C. The lists of fastest steps rank only scissions, chosen transfers and desorption, and not additions or most other reverse steps, which may be faster.", "cycle": {"simulation": "rev-vdW-DF2's at 50 °C", "outcome": "growth, off the film's composition, with solid Al2O3 favoured; the co-reactant by itself, from the clean face, goes on depositing its own metal", "its last cycle's balance for each Cu atom, to two figures, without traces but with side reactions, which an endless supply of gas can make huge": "Cu(P(CH3)3)(acac)(g) + 0.88 [AlH(CH3)2]2(g) + 6 AlH(CH3)2(g) → 0.94 CuAl2(s) + 0.047 CuAl(s) + 0.57 Al(acac)(CH3)2(g) + 0.41 AlH2(acac)(g) + 4.8 Al(CH3)3(g) + P(CH3)3(g) + 3.5 H2(g)", "doubt": "For its gases to leave at 50 °C, the model's crowding has to weaken their binding: AlH2(acac)'s by at least 1.3 eV. On a real face they may stay, or react in another way.", "route": "One closed route along that cycle's net flows, for one unit of CuAl2. Others run beside it, so its net reaction needn't be the balance.", "net": {"reaction": "Cu(P(CH3)3)(acac)(g) + 7 AlH(CH3)2(g) → CuAl2(s) + Al(acac)(CH3)2(g) + 4 Al(CH3)3(g) + P(CH3)3(g) + 7/2 H2(g)", "electronic energy, and free energy at 200, 300 and 400 °C with each gas at 1 bar, in eV": {"rev-vdW-DF2": [-5.98, -5.9, -5.91, -5.92], "r²SCAN+rVV10": [-6.48, -6.4, -6.42, -6.43], "optB88-vdW": [-5.67, -5.59, -5.6, -5.61], "RPBE": [-5.36, -5.28, -5.29, -5.3]}, "agreement": "The functionals agree on the sign at 300 °C, where they differ by up to 1.13 eV, or 19% of its mean size.", "by_other_methods": {"about": "Enthalpy at 298 K, partly from measurement. The gases and the solid's free atoms are in each method, in Gaussians, with rev-vdW-DF2's vibrations. The atoms condense by their elements' measured enthalpies of sublimation (CRC Handbook, 2000), and a compound forms from its elements in rev-vdW-DF2. It has no spin–orbit coupling, whose lowering of a heavy atom would put deposition further downhill. No rate or simulation uses it. Against the tabulated enthalpies of 12 reductions of gaseous halides and oxides by H₂, the mean absolute error was 0.46 eV (20% of the mean size) in ωB97M-V, 0.55 (23%) in ωB97M(2) and 0.35 (15%) in CCSD(T). So ωB97M-V missed our pass mark (0.5 eV and 15%). On the 26 reactions by which the slabs' methods were checked, the mean absolute error was 0.72 eV (21% of the mean size) in ωB97M-V, 0.85 (25%) in ωB97M(2) and 0.32 (9.4%) in CCSD(T). On the 3 that burn ligands, the mean absolute error was 1.68 eV (2.7% of the mean size) in ωB97M-V, 1.68 (2.7%) in ωB97M(2) and 0.32 (2.1%) in CCSD(T) (on the 1 that gave a value). No scored case had Rh or Ir.", "enthalpy_at_25_°C_eV": {"CCSD(T)": -5.67, "ωB97M-V": -5.76, "ωB97M(2)": -5.4}}}, "doses": [{"dose": "Cu(P(CH3)3)(acac)", "sum": "Cu(P(CH3)3)(acac)(g) + 2 AlH(CH3)* + Al* → CuAl2(s) + Al(acac)(CH3)2(g) + P(CH3)3(g) + H2(g)", "steps": [{"step": "Cu(P(CH3)3)(acac)(g) → Cu(P(CH3)3)(acac)*", "rev-vdW-DF2": [-3.27, 0.0, 3.7, 3.7, 3.6], "r²SCAN+rVV10": [-3.6, 0.0, 3.7, 3.7, 3.6], "optB88-vdW": [-3.49, 0.0, 3.7, 3.7, 3.6], "RPBE": [-1.33, 0.0, 3.7, 3.7, 3.6]}, {"step": "Cu(P(CH3)3)(acac)* → Cu(P(CH3)3)* + acac*", "rev-vdW-DF2": [-0.61, 0.29, 9.2, 9.8, 10.2], "r²SCAN+rVV10": [-0.53, 0.43, 7.8, 8.6, 9.2], "optB88-vdW": [-0.61, 0.24, 9.7, 10.2, 10.6], "RPBE": [-0.96, 0.07, 11.5, 11.7, 11.8], "bonds_at_the_saddle": "Cu–O 3.00 Å", "log10_prefactor": 12.3}, {"step": "Cu(P(CH3)3)* → Cu* + P(CH3)3*", "rev-vdW-DF2": [0.34, 0.83, 3.8, 5.4, 6.4], "r²SCAN+rVV10": [0.5, 0.99, 2.1, 4.0, 5.2], "optB88-vdW": [0.28, 0.77, 4.4, 5.8, 6.8], "RPBE": [0.43, 0.99, 2.1, 3.9, 5.2], "bonds_at_the_saddle": "Cu–P 3.75 Å", "log10_prefactor": 12.6}, {"step": "P(CH3)3* → P(CH3)3(g)", "rev-vdW-DF2": [1.37, 1.37, 2.6, 5.0, 6.5], "r²SCAN+rVV10": [1.52, 1.52, 1.0, 3.6, 5.4], "optB88-vdW": [1.42, 1.42, 2.0, 4.5, 6.1], "RPBE": [0.62, 0.62, 10.6, 11.5, 12.1], "log10_prefactor": 17.0}, {"step": "AlH(CH3)* → Al(CH3)* + H*", "times": "2", "rev-vdW-DF2": [0.35, 0.82, 5.1, 6.6, 7.7], "r²SCAN+rVV10": [0.52, 0.92, 4.0, 5.7, 6.9], "optB88-vdW": [0.3, 0.86, 4.7, 6.3, 7.4], "RPBE": [0.29, 0.81, 5.3, 6.7, 7.8], "bonds_at_the_saddle": "Al–H 2.55 Å", "log10_prefactor": 13.8}, {"step": "Al(CH3)* + acac* → Al(acac)(CH3)*", "rev-vdW-DF2": [-1.27, 0.5, 7.2, 8.1, 8.7], "r²SCAN+rVV10": [-1.49, 0.45, 7.7, 8.5, 9.1], "optB88-vdW": [-1.28, 0.5, 7.2, 8.1, 8.7], "RPBE": [-0.67, 0.63, 5.7, 6.9, 7.7], "bonds_at_the_saddle": "Al–O 3.25 Å", "log10_prefactor": 12.4}, {"step": "Al(CH3)* → Al* + CH3*", "rev-vdW-DF2": [-0.15, 0.39, 7.7, 8.5, 9.0], "r²SCAN+rVV10": [-0.12, 0.43, 7.3, 8.1, 8.7], "optB88-vdW": [-0.17, 0.39, 7.8, 8.5, 9.0], "RPBE": [0.01, 0.63, 5.2, 6.3, 7.1], "bonds_at_the_saddle": "Al–C 3.16 Å", "log10_prefactor": 11.9}, {"step": "Al(acac)(CH3)* + CH3* → Al(acac)(CH3)2*", "rev-vdW-DF2": [0.51, 0.87, 2.4, 4.0, 5.1], "r²SCAN+rVV10": [0.46, 0.82, 2.9, 4.4, 5.5], "optB88-vdW": [0.53, 0.89, 2.2, 3.8, 5.0], "RPBE": [0.68, 1.07, 0.3, 2.3, 3.6], "bonds_at_the_saddle": "Al–C 2.07 Å", "log10_prefactor": 11.6}, {"step": "Al(acac)(CH3)2* → Al(acac)(CH3)2(g)", "rev-vdW-DF2": [2.21, 2.21, -2.8, 1.2, 4.1], "r²SCAN+rVV10": [2.38, 2.38, -4.7, -0.3, 2.7], "optB88-vdW": [2.42, 2.42, -5.1, -0.7, 2.4], "RPBE": [0.32, 0.32, 13.0, 13.1, 13.1], "log10_prefactor": 20.7}, {"step": "2 H* → H2*", "rev-vdW-DF2": [0.36, 0.85, 4.6, 6.1, 7.2], "r²SCAN+rVV10": [0.34, 0.98, 3.3, 5.0, 6.2], "optB88-vdW": [0.46, 0.93, 3.8, 5.4, 6.6], "RPBE": [0.26, 0.89, 4.3, 5.8, 6.9], "bonds_at_the_saddle": "H–H 0.97 Å", "log10_prefactor": 13.6}, {"step": "H2* → H2(g)", "rev-vdW-DF2": [0.05, 0.05, 12.0, 12.0, 11.9], "r²SCAN+rVV10": [0.05, 0.05, 12.1, 12.0, 11.9], "optB88-vdW": [0.06, 0.06, 11.9, 11.9, 11.8], "RPBE": [-0.01, 0.0, 12.7, 12.5, 12.4], "log10_prefactor": 12.4}, {"step": "Cu* → Cu(s)", "reaction_energy_eV": {"rev-vdW-DF2": -0.56, "r²SCAN+rVV10": -0.84, "optB88-vdW": -0.5, "RPBE": -0.47}}, {"step": "2/3 Cu(s) + Al* → 1/3 Cu2Al3(s)", "times": "3/2", "reaction_energy_eV": {"rev-vdW-DF2": -0.43, "r²SCAN+rVV10": -0.69, "optB88-vdW": -0.33, "RPBE": -0.49}}, {"step": "Cu2Al3(s) + Al* → 2 CuAl2(s)", "times": "1/2", "reaction_energy_eV": {"rev-vdW-DF2": -0.31, "r²SCAN+rVV10": -0.38, "optB88-vdW": -0.13, "RPBE": -0.38}}]}, {"dose": "AlH(CH3)2", "sum": "7 AlH(CH3)2(g) → 4 Al(CH3)3(g) + 2 AlH(CH3)* + Al* + 5/2 H2(g)", "steps": [{"step": "AlH(CH3)2(g) → AlH(CH3)2*", "times": "7", "rev-vdW-DF2": [-1.75, 0.0, 3.7, 4.8, 4.9], "r²SCAN+rVV10": [-2.03, 0.0, 2.7, 4.1, 4.8], "optB88-vdW": [-1.75, 0.0, 3.6, 4.7, 4.9], "RPBE": [-1.03, 0.0, 4.6, 5.0, 4.9]}, {"step": "AlH(CH3)2* → AlH(CH3)* + CH3*", "times": "7", "note": "Its lowest proposed path had no saddle. Any further barrier is the height of a pose on that path over the lowest one.", "rev-vdW-DF2": [-0.3, 0.2, 12.0, 12.5, 12.8], "r²SCAN+rVV10": [-0.08, 0.32, 10.7, 11.4, 11.9], "optB88-vdW": [-0.39, 0.14, 12.6, 13.0, 13.1], "RPBE": [-0.43, 0.09, 13.0, 13.1, 13.1], "log10_prefactor": 14.2}, {"step": "AlH(CH3)* → Al(CH3)* + H*", "times": "5", "values": "as above"}, {"step": "Al(CH3)* → Al* + CH3*", "values": "as above"}, {"step": "Al(CH3)* + CH3* → Al(CH3)2*", "times": "4", "rev-vdW-DF2": [0.18, 0.55, 6.5, 7.5, 8.3], "r²SCAN+rVV10": [-0.06, 0.42, 7.9, 8.7, 9.2], "optB88-vdW": [0.29, 0.6, 6.0, 7.1, 7.9], "RPBE": [0.4, 0.7, 4.9, 6.2, 7.1], "bonds_at_the_saddle": "Al–C 3.56 Å", "log10_prefactor": 12.4}, {"step": "Al(CH3)2* + CH3* → Al(CH3)3*", "times": "4", "rev-vdW-DF2": [0.28, 0.33, 8.5, 9.1, 9.6], "r²SCAN+rVV10": [0.12, 0.24, 9.6, 10.0, 10.3], "optB88-vdW": [0.32, 0.35, 8.4, 9.0, 9.5], "RPBE": [0.28, 0.32, 8.7, 9.3, 9.7], "bonds_at_the_saddle": "Al–C 2.78 Å", "log10_prefactor": 12.1}, {"step": "Al(CH3)3* → Al(CH3)3(g)", "times": "4", "rev-vdW-DF2": [1.25, 1.25, 5.7, 7.9, 9.4], "r²SCAN+rVV10": [1.51, 1.51, 2.9, 5.6, 7.4], "optB88-vdW": [1.26, 1.26, 5.6, 7.8, 9.3], "RPBE": [0.37, 0.37, 13.0, 13.1, 13.1], "log10_prefactor": 18.9}, {"step": "2 H* → H2*", "times": "5/2", "values": "as above"}, {"step": "H2* → H2(g)", "times": "5/2", "values": "as above"}]}]}, "competing_reactions": {"fastest_steps_of_each_reactant_and_ligand": {"Cu(P(CH3)3)(acac)*": [{"step": "Cu(P(CH3)3)(acac)* → Cu(P(CH3)3)* + acac*", "values": "as above"}, {"step": "Cu(P(CH3)3)(acac)* → Cu(CH3C(O)CHC(CH2)O)(P(CH3)3)* + H*", "rev-vdW-DF2": [-0.7, 0.63, 6.4, 7.3, 8.0], "r²SCAN+rVV10": [-0.66, 0.73, 5.3, 6.4, 7.2], "optB88-vdW": [-0.79, 0.57, 7.0, 7.8, 8.4], "RPBE": [-0.48, 0.76, 5.0, 6.2, 7.0], "bonds_at_the_saddle": "C–H 1.60 Å", "log10_prefactor": 12.8}, {"step": "Cu(P(CH3)3)(acac)* → Cu(acac)* + P(CH3)3*", "rev-vdW-DF2": [-0.35, 0.76, 4.5, 5.9, 6.9], "r²SCAN+rVV10": [-0.25, 0.8, 4.2, 5.6, 6.6], "optB88-vdW": [-0.4, 0.76, 4.6, 6.0, 6.9], "RPBE": [-0.18, 0.85, 3.6, 5.2, 6.2], "bonds_at_the_saddle": "Cu–P 3.60 Å", "log10_prefactor": 12.6}, {"step": "Cu(P(CH3)3)(acac)* → Cu(P(CH3)3)(acac)(g)", "rev-vdW-DF2": [3.27, 3.27, -15.6, -9.6, -5.5], "r²SCAN+rVV10": [3.6, 3.6, -19.1, -12.6, -8.0], "optB88-vdW": [3.49, 3.49, -17.9, -11.5, -7.1], "RPBE": [1.33, 1.33, 5.1, 7.4, 9.1], "log10_prefactor": 19.1}], "AlH(CH3)2*": [{"step": "AlH(CH3)2* → AlH(CH3)* + CH3*", "values": "as above"}, {"step": "AlH(CH3)2* → Al(CH3)2* + H*", "rev-vdW-DF2": [0.24, 0.68, 6.6, 7.8, 8.6], "r²SCAN+rVV10": [0.39, 0.74, 5.9, 7.2, 8.2], "optB88-vdW": [0.2, 0.74, 5.9, 7.2, 8.2], "RPBE": [0.26, 0.75, 5.8, 7.2, 8.1], "bonds_at_the_saddle": "Al–H 2.62 Å", "log10_prefactor": 13.7}, {"step": "AlH(CH3)2* → AlH(CH3)2(g)", "rev-vdW-DF2": [1.75, 1.75, 0.3, 3.3, 5.5], "r²SCAN+rVV10": [2.03, 2.03, -2.7, 0.9, 3.4], "optB88-vdW": [1.75, 1.75, 0.3, 3.4, 5.5], "RPBE": [1.03, 1.03, 8.1, 9.8, 10.9], "log10_prefactor": 18.8}], "acac*": [{"step": "acac* → CH3CCHC(CH3)O* + O*", "rev-vdW-DF2": [-0.55, 0.29, 8.9, 9.3, 9.7], "r²SCAN+rVV10": [-0.32, 0.53, 6.4, 7.3, 7.9], "optB88-vdW": [-0.67, 0.15, 10.4, 10.6, 10.7], "RPBE": [-0.16, 0.64, 5.2, 6.2, 7.0], "bonds_at_the_saddle": "C–O 1.98 Å", "log10_prefactor": 11.9}, {"step": "acac* → CH3C(CH)O* + CH3CO*", "rev-vdW-DF2": [0.01, 0.48, 7.0, 7.8, 8.3], "r²SCAN+rVV10": [0.18, 0.67, 5.0, 6.1, 6.9], "optB88-vdW": [-0.09, 0.38, 8.1, 8.6, 9.1], "RPBE": [0.03, 0.72, 4.4, 5.7, 6.5], "bonds_at_the_saddle": "C–C 2.10 Å", "log10_prefactor": 12.0}, {"step": "acac* → CH3C(O)CHC(CH2)O* + H*", "rev-vdW-DF2": [-0.42, 0.75, 5.1, 6.1, 6.9], "r²SCAN+rVV10": [-0.36, 0.93, 3.2, 4.6, 5.6], "optB88-vdW": [-0.51, 0.71, 5.5, 6.5, 7.2], "RPBE": [-0.21, 1.14, 0.9, 2.7, 4.0], "bonds_at_the_saddle": "C–H 1.64 Å", "log10_prefactor": 12.8}], "P(CH3)3*": [{"step": "P(CH3)3* → P(CH3)3(g)", "values": "as above"}, {"step": "P(CH3)3* → P(CH3)2* + CH3*", "rev-vdW-DF2": [-0.59, 1.73, -4.1, -1.0, 1.2], "r²SCAN+rVV10": [-0.48, 1.98, -6.8, -3.2, -0.7], "optB88-vdW": [-0.68, 1.69, -3.8, -0.7, 1.4], "RPBE": [-0.58, 1.86, -5.6, -2.2, 0.2], "bonds_at_the_saddle": "C–P 2.41 Å", "log10_prefactor": 14.2}], "CH3*": [{"step": "CH3* → CH2* + H*", "rev-vdW-DF2": [0.47, 1.75, -4.9, -2.0, 0.1], "r²SCAN+rVV10": [0.65, 1.89, -6.4, -3.1, -0.9], "optB88-vdW": [0.37, 1.79, -5.3, -2.3, -0.1], "RPBE": [0.61, 1.88, -6.2, -3.0, -0.8], "bonds_at_the_saddle": "C–H 1.62 Å", "log10_prefactor": 13.5}, {"step": "CH3* → CH3(g)", "rev-vdW-DF2": [2.46, 2.46, -9.4, -5.0, -2.0], "r²SCAN+rVV10": [2.31, 2.31, -7.8, -3.7, -0.9], "optB88-vdW": [2.5, 2.5, -9.7, -5.3, -2.2], "RPBE": [2.09, 2.09, -5.4, -1.8, 0.8], "log10_prefactor": 16.6}]}, "the_precursor_alone": {"about": "One dose and purge of the precursor on the clean face at 400 °C, in rev-vdW-DF2's simulation.", "gases_given_off_less_taken_up_per_nm2": {"Cu(P(CH3)3)(acac)(g)": -7.1, "P(CH3)3(g)": 7.1, "H2(g)": 3.1, "CH2CHCHCCH2(g)": 2.5, "CH3CHO(g)": 1.6, "CH3C(O)CHCCH2(g)": 0.53, "CH3CCH(g)": 0.48}, "left_on_each_nm2": {"O*": 8.2, "Cu*": 1.9, "Al(acac)*": 1.9, "CHCC*": 1.2}, "one_of_its_routes": "13/5 CuAl(s) + Cu(P(CH3)3)(acac)(g) → 2/5 Cu9Al4(s) + Al(acac)* + P(CH3)3(g)", "steps": [{"step": "Cu(P(CH3)3)(acac)(g) → Cu(P(CH3)3)(acac)*", "values": "as above"}, {"step": "Cu(P(CH3)3)(acac)* → Cu(P(CH3)3)* + acac*", "values": "as above"}, {"step": "Cu(P(CH3)3)* → Cu* + P(CH3)3*", "values": "as above"}, {"step": "P(CH3)3* → P(CH3)3(g)", "values": "as above"}, {"step": "Cu* → Cu(s)", "values": "as above"}, {"step": "9/5 CuAl(s) → 1/5 Cu9Al4(s) + Al*", "times": "13/9", "reaction_energy_eV": {"rev-vdW-DF2": 0.4, "r²SCAN+rVV10": 0.63, "optB88-vdW": 0.31, "RPBE": 0.45}}, {"step": "Al* + acac* → Al(acac)*", "note": "Its top is the highest of several saddles.", "rev-vdW-DF2": [-0.51, 0.72, 4.9, 6.2, 7.2], "r²SCAN+rVV10": [-0.54, 0.8, 4.0, 5.5, 6.5], "optB88-vdW": [-0.51, 0.75, 4.5, 5.9, 6.9], "RPBE": [0.03, 0.57, 6.5, 7.5, 8.3], "bonds_at_the_saddle": "Al–O 1.79 Å", "log10_prefactor": 12.5}, {"step": "9/4 Cu(s) + Al* → 1/4 Cu9Al4(s)", "times": "4/9", "reaction_energy_eV": {"rev-vdW-DF2": -0.84, "r²SCAN+rVV10": -1.13, "optB88-vdW": -0.69, "RPBE": -0.91}}]}, "by_thermodynamics": {"about": "Each reactant's most favourable overall reaction by itself or with the film, whatever its rate, among the calculated solids and this network's gases, by rev-vdW-DF2's free energy at 300 °C.", "Cu(P(CH3)3)(acac)": {"reaction": "73/5 CuAl(s) + Cu(P(CH3)3)(acac)(g) → 26/15 Cu9Al4(s) + 2/3 Al2O3(s) + 4/3 Al4C3(s) + AlP(s) + 4 CH4(g)", "electronic energy, and free energy at 200, 300 and 400 °C with each gas at 1 bar, in eV": {"rev-vdW-DF2": [-10.43, -11.94, -12.18, -12.42], "r²SCAN+rVV10": [-11.51, -13.02, -13.25, -13.5], "optB88-vdW": [-11.42, -12.92, -13.16, -13.41], "RPBE": [-7.88, -9.38, -9.62, -9.86]}, "agreement": "The functionals agree on the sign at 300 °C, where they differ by up to 3.63 eV, or 30% of its mean size."}, "AlH(CH3)2": {"reaction": "AlH(CH3)2(g) → 1/4 Al4C3(s) + H2(g) + 5/4 CH4(g)", "electronic energy, and free energy at 200, 300 and 400 °C with each gas at 1 bar, in eV": {"rev-vdW-DF2": [-1.36, -1.75, -1.82, -1.89], "r²SCAN+rVV10": [-1.48, -1.88, -1.94, -2.01], "optB88-vdW": [-1.33, -1.72, -1.79, -1.85], "RPBE": [-0.99, -1.39, -1.45, -1.52]}, "agreement": "The functionals agree on the sign at 300 °C, where they differ by up to 0.49 eV, or 28% of its mean size."}}, "decomposition_in_the_gas": {"method": "Single points in Gaussian bases in our DFT code, on PBE0-D3(BJ) structures, for the single steps that a search with the learned potential OrbMol-v2 found likeliest. Saddles have transition-state theory's rates, and bonds that break without one a ceiling, from rejoining at every collision. The rates are for 10 Pa of the vapour in 100 Pa of N2, and are forward ones alone, so less is lost where the products rejoin. Surfaces, chains and routes of several steps aren't counted, and can be far faster. Against 5 measured rates of silanes' and aluminium alkyls' eliminations at high pressure, the rates were off by a mean factor of 18.1 in ωB97M-V, 19.8 in PBE0-D3(BJ) and 86.0 in r²SCAN-D4. As free-energy barriers, in ωB97M-V, 8 differences between them of over 0.2 eV (0.68 on average) were 29% off, and 100% had the right sign. So ωB97M-V missed our pass mark (tenfold, with differences under 50% off and 85% right in sign). No transition metal's rate was checked, nor the slowing at low pressure. These rates aren't in the simulation.", "Cu(P(CH3)3)(acac)": {"fastest_at_400_°C": "Cu(P(CH3)3)(acac) → Cu(acac) + P(CH3)3", "log10 of a ceiling on the calculated channels' forward rate per second at 200, 300 and 400 °C": {"ωB97M-V": [-0.7, 2.6, 4.8], "PBE0-D3(BJ)": [-2.0, 1.4, 3.9], "r²SCAN-D4": [-4.5, -0.6, 2.1], "ωB97M(2)": [-3.0, 0.6, 3.1], "CCSD(T)": [-1.6, 1.8, 4.1]}}, "AlH(CH3)2": {"fastest_at_400_°C": "AlH(CH3)2 → AlH(CH3) + CH3", "log10 of a ceiling on the calculated channels' forward rate per second at 200, 300 and 400 °C": {"ωB97M-V": [-20.9, -14.0, -9.5], "PBE0-D3(BJ)": [-19.9, -12.5, -7.8], "r²SCAN-D4": [-18.8, -11.5, -6.9], "ωB97M(2)": [-21.1, -13.9, -9.3], "CCSD(T)": [-20.2, -13.2, -8.7]}, "notes_on_the_results": {"doubts": ["The splitting of Al2H2(CH3)4 or Al3H3(CH3)6 isn't counted as decomposition. In ωB97M-V, under 0.1% of the formula units in 10 Pa are single AlH(CH3)2 at 100 °C, and 99.9% at 400 °C. The total lacks their reactions with each other, and the oligomers' own channels."]}}}}, "simulated_growth": {"about": "Simulated every 25 °C. Growth is the metal's atoms a nm² in the last cycle, and counts from 0.15. It's unlimited, as in chemical vapour deposition, if it's over 30 or if a dose of the precursor by itself still deposits over a quarter as much after 200 to 1,900 s of it, on the shared steps, which lack any traps or routes that this cycle's add. That deposit may then still be changing, by tenfold or more. What one reactant deposits otherwise is named at about that share, and etching is a net loss of the metal. Such rates assume an endless supply of gas. Self-limited growth needn't be saturated, since the cycle may clear the residues that stop a reactant by itself. A window is where growth is self-limited, the metal's share of the deposit is within 9 at.% of the film's, the precursor doesn't go on depositing with its residues, and no foreign solid is named. One is named only if it's favoured at the end of every dose (in unlimited growth, of the precursor's), among the elements and the incomplete set of compounds, nearly all binary, that were calculated. The face also has to hold over one atom a nm² of each of its foreign elements, even if only in whole ligands, so a solid may be favoured within a window too. Of several, the one that gains most for each of its atoms is named, though another may be more stable. Where the cycles swing, and no solid passes that test in all of them, one that passes it in over half of them is named. All four functionals put every checked deposition from a halide, a carbonyl or RuO4 too far uphill, by about half of its enthalpy's mean size, so a lack of growth, or etching, may be false even where they agree.", "doubt": "Any metal from the precursor by itself grows at this compound face's rates, though it would soon cover the face, so such growth may be false. The precursor's carbon has no sink in the model's main runs, so any that stays shuts the face, and limits the growth by assumption. A lack of deposition by the precursor alone, or a window's upper end, is therefore no sign that it's stable. In the other limit, if its carbon can also become graphite with no barrier, which may be too easy, the precursor alone still stops up to 650 °C in rev-vdW-DF2. Other residues, or fragments that don't reach bare C, can still shut the face, so that is no sign of stability either. At 375 °C in rev-vdW-DF2; 100 °C in optB88-vdW the cycles don't settle, but swing, and their mean is given. Such swings need the model's uniform layer, and may not be real. Near or below the simulated amounts of O*, DFT's layers rebuild the face or react, so their saturation is unsure, and a real face may go on reacting.", "rev-vdW-DF2": {"outcomes": {"50 to 100 °C": "growth, off the film's composition, with solid Al2O3 favoured; the co-reactant by itself, from the clean face, goes on depositing its own metal", "125 to 525 °C": "the cycles deposit an excess of the co-reactant's metal, off the film's composition, with solid Al2O3 favoured; the co-reactant by itself, from the clean face, goes on depositing its own metal", "550 to 650 °C": "the cycles deposit an excess of the co-reactant's metal, off the film's composition, with solid C favoured; the co-reactant by itself, from the clean face, goes on depositing its own metal"}, "°C": [100, 150, 200, 250, 300, 350, 400], "Cu in a cycle": [5.4, 3.0, 2.3, 2.3, 2.3, 1.8, 3.5], "Al in a cycle": [15, 260, 3500, 30000, 180000, 670000, 2800000], "Cu from the precursor alone, with no sink for its carbon": [0, 0, 0, 0, 0, 0, 0.0051], "Cu from the precursor alone, if its residues can form solids, and its carbon graphite, with no barrier": [0, 0, 0, 0, 0, 0, 0.0064], "atoms from AlH(CH3)2 alone, in one dose after a long exposure of the clean face": [52, 1500, 19000, 160000, 840000, 3100000, 4400000], "still_changing_in_the_last_cycle": "50, 150 and 350 °C", "where_the_layer_swings_from_cycle_to_cycle_so_that_the_last_ones'_mean_is_given": "375 °C", "C left in broken ligands by its first dose": [11, 11, 10, 9.6, 4.0, 3.9, 3.6]}, "r²SCAN+rVV10": {"outcomes": {"50 to 75 °C": "no growth of CuAl, with solid Al2O3 favoured", "100 °C": "no growth of CuAl, with solid Al2O3 favoured; the co-reactant by itself, from the clean face, goes on depositing its own metal", "125 °C": "the cycles deposit an excess of the co-reactant's metal, with solid Al2O3 favoured; the co-reactant by itself, from the clean face, goes on depositing its own metal", "150 °C": "growth, off the film's composition, with solid Al2O3 favoured; the co-reactant by itself, from the clean face, goes on depositing its own metal", "175 to 425 °C": "the cycles deposit an excess of the co-reactant's metal, off the film's composition, with solid Al2O3 favoured; the co-reactant by itself, from the clean face, goes on depositing its own metal", "450 to 525 °C": "the cycles deposit an excess of the co-reactant's metal, off the film's composition, with solid Al2O3 favoured; a dose converts or removes nearly all of the main solid within reach, so the amounts may depend on that assumed depth; the co-reactant by itself, from the clean face, goes on depositing its own metal", "550 to 575 °C": "the cycles deposit an excess of the co-reactant's metal, off the film's composition, with solid Al4C3 favoured; a dose converts or removes nearly all of the main solid within reach, so the amounts may depend on that assumed depth; the co-reactant by itself, from the clean face, goes on depositing its own metal", "600 to 650 °C": "the cycles deposit an excess of the co-reactant's metal, off the film's composition, with solid C favoured; a dose converts or removes nearly all of the main solid within reach, so the amounts may depend on that assumed depth; the co-reactant by itself, from the clean face, goes on depositing its own metal"}, "°C": [100, 150, 200, 250, 300, 350, 400], "Cu in a cycle": [0.041, 0.64, 2.4, 2.3, 2.3, 2.5, 3.3], "Al in a cycle": [0.21, 10, 230, 3100, 26000, 140000, 580000], "Cu from the precursor alone, with no sink for its carbon": [0, 0, 0, 0, 0.0054, 0, 0], "Cu from the precursor alone, if its residues can form solids, and its carbon graphite, with no barrier": [0, 0, 0, 0, 0.0055, 0, 0], "atoms from AlH(CH3)2 alone, in one dose after a long exposure of the clean face": [0.27, 11, 300, 4600, 37000, 210000, 940000], "still_changing_in_the_last_cycle": "50 and 100 to 225 °C", "earlier_cycles_that_did_grow_where_the_last_doesn't,_if_ten_or_more": {"75 °C": 12, "100 °C": 20}, "C left in broken ligands by its first dose": [3.7, 14, 13, 12, 11, 5.0, 3.4], "at_100_°C_where_the_cycles_give_no_growth": {"left_on_each_nm2": {"Al*": 8.1, "AlH2(CH3)*": 8.0, "CH3C(CH)O*": 4.3, "O*": 1.0}}}, "optB88-vdW": {"outcomes": {"50 °C": "self-limited growth, off the film's composition, with solid Al2O3 favoured", "75 to 100 °C": "growth, with solid Al2O3 favoured; the co-reactant by itself, from the clean face, goes on depositing its own metal", "125 °C": "the cycles deposit an excess of the co-reactant's metal, with solid Al2O3 favoured; the co-reactant by itself, from the clean face, goes on depositing its own metal", "150 °C": "growth, off the film's composition, with solid Al2O3 favoured; the co-reactant by itself, from the clean face, goes on depositing its own metal", "175 to 550 °C": "the cycles deposit an excess of the co-reactant's metal, off the film's composition, with solid Al2O3 favoured; the co-reactant by itself, from the clean face, goes on depositing its own metal", "575 to 600 °C": "the cycles deposit an excess of the co-reactant's metal, off the film's composition, with solid C favoured; a dose converts or removes nearly all of the main solid within reach, so the amounts may depend on that assumed depth; the co-reactant by itself, from the clean face, goes on depositing its own metal", "625 to 650 °C": "the cycles deposit an excess of the co-reactant's metal, off the film's composition, with solid C favoured; the co-reactant by itself, from the clean face, goes on depositing its own metal"}, "°C": [100, 150, 200, 250, 300, 350, 400], "Cu in a cycle": [3.5, 0.29, 2.9, 1.6, 2.2, 1.9, 1.4], "Al in a cycle": [3.9, 11, 240, 2300, 15000, 65000, 190000], "Cu from the precursor alone, with no sink for its carbon": [0, 0, 0, 0, 0, 0, 0], "Cu from the precursor alone, if its residues can form solids, and its carbon graphite, with no barrier": [0, 0, 0, 0, 0, 0, 0], "atoms from AlH(CH3)2 alone, in one dose after a long exposure of the clean face": [9.0, 270, 4100, 38000, 220000, 790000, 2200000], "still_changing_in_the_last_cycle": "125, 250 to 275, 375 to 400 and 450 to 475 °C", "where_the_layer_swings_from_cycle_to_cycle_so_that_the_last_ones'_mean_is_given": "100 and 500 °C", "C left in broken ligands by its first dose": [11, 9.8, 9.7, 8.4, 4.6, 3.7, 3.6]}, "RPBE": {"outcomes": {"50 °C": "the cycles deposit an excess of the co-reactant's metal, with solid Al2O3 favoured; the co-reactant by itself, from the clean face, goes on depositing its own metal", "75 °C": "growth, off the film's composition, with solid Al2O3 favoured; the co-reactant by itself, from the clean face, goes on depositing its own metal", "100 °C": "the cycles deposit an excess of the co-reactant's metal, off the film's composition, with solid Al2O3 favoured; the co-reactant by itself, from the clean face, goes on depositing its own metal", "125 to 325 °C": "the cycles deposit an excess of the co-reactant's metal, with solid Al2O3 favoured; the co-reactant by itself, from the clean face, goes on depositing its own metal", "350 to 525 °C": "the cycles deposit an excess of the co-reactant's metal, off the film's composition, with solid Al2O3 favoured; the co-reactant by itself, from the clean face, goes on depositing its own metal", "550 to 650 °C": "the cycles deposit an excess of the co-reactant's metal, off the film's composition, with solid C favoured; the co-reactant by itself, from the clean face, goes on depositing its own metal"}, "°C": [100, 150, 200, 250, 300, 350, 400], "Cu in a cycle": [0.64, 0.039, 0.023, 0.044, 0.0069, 0.24, 0.58], "Al in a cycle": [44, 170, 430, 12000, 5900, 210000, 210000], "Cu from the precursor alone, with no sink for its carbon": [0, 0, 0, 0, 0, 0, 0], "Cu from the precursor alone, if its residues can form solids, and its carbon graphite, with no barrier": [0, 0, 0, 0, 0, 0, 0], "atoms from AlH(CH3)2 alone, in one dose after a long exposure of the clean face": [44, 880, 7200, 33000, 130000, 210000, 210000], "still_changing_in_the_last_cycle": "75 to 100, 150 to 200 and 250 to 275 °C", "C left in broken ligands by its first dose": [5.4, 9.0, 8.8, 8.0, 7.1, 1.2, 1.9]}, "rev-vdW-DF2, if every adsorbate crowds every other": {"50 to 100 °C": "no growth of CuAl, with solid Al2O3 favoured", "125 to 275 °C": "no growth of CuAl, with solid Al2O3 favoured; the co-reactant by itself, from the clean face, goes on depositing its own metal", "300 to 475 °C": "the cycles deposit an excess of the co-reactant's metal, with solid Al2O3 favoured; the co-reactant by itself, from the clean face, goes on depositing its own metal", "500 to 550 °C": "the cycles deposit an excess of the co-reactant's metal, off the film's composition, with solid Al2O3 favoured; the co-reactant by itself, from the clean face, goes on depositing its own metal", "575 to 650 °C": "the cycles deposit an excess of the co-reactant's metal, off the film's composition; the co-reactant by itself, from the clean face, goes on depositing its own metal"}}, "one_simulated_cycle": {"about": "Cycle 100 of rev-vdW-DF2's simulation at 50 °C, on each nm². Only the largest amounts are given.", "doses": [{"dose": "Cu(P(CH3)3)(acac)", "gases_given_off_less_taken_up": {"H2(g)": 0.37, "Cu(P(CH3)3)(acac)(g)": -0.36, "P(CH3)3(g)": 0.35, "Al(acac)(CH3)2(g)": 0.2, "[AlH(CH3)2]2(g)": 0.025, "CH3CHO(g)": 0.0061}, "left_after_its_purge": {"AlH2(CH3)*": 4.4, "Al*": 4.0, "O*": 3.5, "AlH(CH3)*": 3.2, "CH3C(CH)O*": 2.3, "CH3CCHCCH2*": 0.61}, "change_in_solids": {"CuAl2(s)": 0.17, "CuAl(s)": 0.17}}, {"dose": "AlH(CH3)2", "gases_given_off_less_taken_up": {"AlH(CH3)2(g)": -2.1, "Al(CH3)3(g)": 1.7, "H2(g)": 0.87, "[AlH(CH3)2]2(g)": -0.34, "AlH2(acac)(g)": 0.15, "P(CH3)3(g)": 0.0081}, "left_after_its_purge": {"AlH2(CH3)*": 4.8, "Al*": 4.4, "O*": 3.5, "AlH(CH3)*": 3.3, "CH3C(CH)O*": 2.3, "CH3CCHCCH2*": 0.61}, "change_in_solids": {"CuAl2(s)": 0.16, "CuAl(s)": -0.15}}], "atoms_still_piling_up_in_each_cycle": {"Al": 0.011, "O": 0.0056}}, "simulated_window_up_to_400_°C": {"rev-vdW-DF2": "none", "r²SCAN+rVV10": "none", "optB88-vdW": "none", "RPBE": "none", "agreement": "No functional has one.", "rev-vdW-DF2, if every adsorbate crowds every other": "none", "self-limited growth, without the window's other conditions": {"rev-vdW-DF2": "none", "r²SCAN+rVV10": "none", "optB88-vdW": "50 °C", "RPBE": "none"}}}